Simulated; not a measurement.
{"formula": "Sb2Te", "space_group": "P-3m1", "property": "surface energy and work function", "of": {"face": "(0 1 -1 2)", "termination": "Sb, with Sb at 0.56 Å and Te at 0.72 Å beneath it as cut"}, "method": {"name": "r²SCAN+rVV10 on a slab", "program": "dft", "known_error": "In our r²SCAN tests, work functions were 0.2 eV too low on average and up to 0.7 (37 faces of 16 crystals), and five elements' mean surface energies within 21% of measurement; compounds' are untested."}, "notes": ["The surface stress is rough: in our test on one face of a metal, it went from 0.8 to 1.9 N/m with the mesh and the thickness.", "Layers, chains or molecules can stay where the learned potential left them, with forces under the limit, so the outer atoms' moves are unsure.", "The cut breaks 4.8 Sb–Te (3.01 to 3.17 Å) and 2.4 Sb–Sb (2.92 Å) bonds per nm², besides 2.4 Sb–Sb (3.41 Å) and 2.4 Sb–Te (3.57 Å) contacts, for the two new faces together.", "The slab is bare and stoichiometric. A learned potential (PET-OMat) chose its cut and starting positions, from which r²SCAN+rVV10 relaxed it, with its middle held. A reconstruction may have been missed, and no other thickness was tried.", "The values leave out spin–orbit coupling."], "caution": "The crystal's structure or ground state is in some doubt; see the notes after the results.", "structure": {"cell": {"a": 4.31, "c": 17.788}, "sites": [["Sb", "2c", 0, 0, 0.3489], ["Sb", "2d", "1/3", "2/3", 0.11], ["Sb", "2d", "1/3", "2/3", 0.4344], ["Te", "1a", 0, 0, 0], ["Te", "2d", "1/3", "2/3", 0.7948]], "relaxed_in": "r²SCAN+rVV10", "starting_structure": "a calculated one from the Materials Project", "slab": {"atoms": 27, "thickness_A": 10.3, "surface_cell": {"a": 4.31, "b": 19.29, "gamma": 90.0}}}, "values": {"surface_energy_J_per_m2": 0.47, "work_function_eV": 4.45, "tensile_surface_stress_averaged_over_directions_N_per_m": 0.4, "outer_atoms_move_out_from_slab_middle_A": {"Sb": -0.36}}, "ground_state": {"method": "r²SCAN+rVV10", "program": "dft", "energy_above_hull_meV_per_atom": 5, "magnetic_order": "none"}, "notes_on_the_results": {"notes": ["The remaining notes are on the crystal's structure and ground state.", "The ground state's bands, in r²SCAN+rVV10, touch or overlap only slightly, and that functional can close a real gap."]}, "run_times": {"this_property": ["The learned potential PET-OMat, first guess at the structure, which DFT may not use (9 atoms): 11 s on 4 vCPUs (AMD EPYC).", "The learned potential PET-OMat, screening and relaxations of candidate slabs, 3 runs (at most 128 atoms): from 45 s (1 face) to 3.6 min (14 faces) on 16 vCPUs, summing to 5.5 min.", "r²SCAN+rVV10 relaxation in a fixed cell, 4 runs (cell with vacuum): from 51 s (9 atoms, 81 k-points, 4 steps) to 17 min (54 atoms, 10 k-points, 6 steps) on 16 vCPUs, summing to 40 min.", "r²SCAN+rVV10 single point (9 atoms, 169 k-points, cell with vacuum): 31 s on 4 vCPUs (AMD EPYC).", "r²SCAN+rVV10 single point, 7 runs: from 18 s (9 atoms, 676 k-points) to 11 min (54 atoms, 21 k-points, cell with vacuum) on 16 vCPUs, summing to 19 min.", "Together these used 17 vCPU-hours.", "These runs were for 4 cuts of its faces together."]}}